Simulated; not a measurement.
{"material": "LaGaO₃/SrHf₀.₅Ti₀.₅O₃ on LaGaO₃(001)", "family": "junctions of perovskite oxides", "design": {"substrate": "LaGaO3", "face": "001", "first": "LaGaO3", "second": "SrHf0.5Ti0.5O3"}, "junction": "LaGaO₃/SrHf₀.₅Ti₀.₅O₃ on LaGaO₃(001)", "structure": "perovskite", "substrate": "LaGaO₃", "face": "(001)", "method": {"program": "dft", "version": "0.2.0 for most permittivities and relaxations of superlattices", "settings": "PAW at 520 eV. Each layer is relaxed in r²SCAN as a strained bulk crystal. Its band edges are those of a dielectric-dependent hybrid, which is PBE0 with its share of exact exchange set once to the inverse of the layer's electronic permittivity in r²SCAN. r²SCAN adds the shifts from a finer k-mesh and from spin–orbit coupling. The potentials at the atoms of an r²SCAN superlattice line up the two layers, whose middles are held while the interfaces relax, and the barriers are the mean of its two interfaces'."}, "check_against_measurements": {"summary": "The barrier for holes was compared with five measured junctions (Schafranek et al., 2011; Treske et al., 2015; Baniecki et al., 2017; Kim et al., 2019; Hoffmann et al., 2026), which are too few for a verdict. Two of the five are photoemission values that their authors think 0.3 and 0.4 eV too small, and two more junctions were left out since laboratories disagree. Its mean error was 0.58 eV in a value, more than the measured values' mean size of 0.34 eV, and 0.43 eV in a change between two junctions, which beats predicting no change (0.73 eV) only through one of the five. Two barriers calculated as 1.1 eV were measured as 0.16 and 0.30 eV, and one calculated as −0.54 eV as 0.15 eV. HSE06, which hadn't been chosen beforehand, did better on the same five, with 0.37 eV in a value and 0.16 eV in a change. The barrier for electrons did worse than predicting no change, with a mean error of 1.2 eV on six junctions, whose values were derived from valence offsets and gaps, or from tunnelling fits that their authors call underestimates (Kim et al., 2017 and 2019; Cho et al., 2021). Alloys and the gaps are unchecked.", "properties": {"barrier for holes": {"bar": "missed, with too few cases, an error in a change of 0.43 eV, against a bar of 0.35 and 0.73 for predicting no change, and an error in a value of 0.58 eV, against a bar of 0.17", "least_change_taken_as_resolved": "0.75 eV"}}, "failed": {"barrier for electrons": "an error in a change of 0.83 eV, against a bar of 0.13 and 0.27 for predicting no change"}}, "warnings": "An alloy is one small ordered cell, the interfaces are undoped, and the atoms don't vibrate. Whether a layer could be grown, or would relax its strain, separate or take another structure, is untested. Each bulk layer keeps a centre of inversion, so a ferroelectric is calculated unpolarised. The superlattice's free planes can polarise. In five junctions with a titanate, barring their moves in the plane changed the r²SCAN line-up by up to 0.05 eV. Relaxed in the DFT code's r²SCAN, eleven alloys' lattice constants lay from 0.1% below to 0.8% above the interpolated ones, so an alloy's strains can be out by that much. Two B cations in equal amounts are in rock-salt order, whose gap may be far from a random alloy's. The layers share an AO plane at one interface and a BO₂ plane at the other, and the barriers are the mean of the two. Those planes leave no charge even where the cations' valences differ, so any electron gas is left out.", "definitions": "The barrier for electrons is the second layer's conduction edge less the first's, and that for holes is the first's valence edge less the second's. Of the four methods, the last is the result, and the only one that the check against measurements speaks of. The substrate only sets the lattice in the plane. Strain is positive under tension, against a lattice that in an alloy is interpolated linearly between calculated ones.", "barriers_from_the_first_layer_into_the_second_eV": {"r²SCAN": {"electrons": -1.259, "holes": 0.204}, "HSE06": {"electrons": -1.104, "holes": 0.153}, "dielectric-dependent hybrid": {"electrons": -1.092, "holes": 0.126}, "that hybrid with spin–orbit coupling": {"electrons": -1.121, "holes": 0.116}}, "calculated_alignment": "staggered (type II)", "layers": [{"material": "LaGaO₃", "is_an_ordered_model_of_an_alloy": false, "strains_along_the_cell_vectors_in_the_plane_percent": [0.0, 0.0], "principal_strains_in_the_plane_percent": [0.0, 0.0], "strain_along_the_growth_percent": -0.03, "mean_bonds_A": {"Ga–O": 1.98}, "mean_B_O_B_angles_degrees": {"in the plane": 159.9, "across the plane": 157.8}, "electronic_permittivity_r2scan": 4.63, "share_of_exact_exchange": 0.216, "orbitals_of_the_edges_r2scan": {"valence": {"O 2p": 0.931, "La 5p": 0.015, "La 5d": 0.041, "La 4f": 0.008}, "conduction": {"O 2s": 0.252, "O 2p": 0.09, "Ga 4s": 0.513, "La 5s": 0.013, "La 6s": 0.073, "La 5d": 0.049, "La 4f": 0.009}}, "gap_eV": {"r²SCAN": 4.402, "HSE06": 5.435, "dielectric-dependent hybrid": 5.822, "that hybrid with spin–orbit coupling": 5.822}, "structure_before_relaxing_A": {"symbols": ["O", "O", "O", "O", "O", "O", "O", "O", "O", "O", "O", "O", "Ga", "Ga", "Ga", "Ga", "La", "La", "La", "La"], "cell": [[5.509, 0.0, 0.0], [0.0, 5.509, 0.0], [0.0, 0.0, 7.79]], "positions": [[1.239525, 1.514975, -0.194773], [3.994025, 1.239525, 0.194773], [1.514975, 4.269475, -0.194773], [4.269475, 3.994025, 0.194773], [0.275418, 0.0, 1.9475], [2.479082, 2.7545, 1.9475], [1.239525, 1.514975, 4.089773], [3.994025, 1.239525, 3.700227], [1.514975, 4.269475, 4.089773], [4.269475, 3.994025, 3.700227], [-0.275418, 0.0, 5.8425], [3.029918, 2.7545, 5.8425], [0.0, 0.0, 0.0], [2.7545, 2.7545, 0.0], [0.0, 0.0, 3.895], [2.7545, 2.7545, 3.895], [2.7545, 0.0, 1.9475], [0.0, 2.7545, 1.9475], [2.7545, 0.0, 5.8425], [0.0, 2.7545, 5.8425]]}, "structure_after_relaxing_A": {"symbols": ["O", "O", "O", "O", "O", "O", "O", "O", "O", "O", "O", "O", "Ga", "Ga", "Ga", "Ga", "La", "La", "La", "La"], "cell": [[5.509, 0.0, 0.0], [0.0, 5.509, 0.0], [0.0, 0.0, 7.788001]], "positions": [[1.243878, 1.513764, 7.500747], [3.998378, 1.240736, 0.287254], [1.510622, 4.268264, 7.500747], [4.265122, 3.995236, 0.287254], [0.379071, 0.049131, 1.947], [2.375429, 2.803631, 1.947], [1.243878, 1.513764, 4.181254], [3.998378, 1.240736, 3.606747], [1.510622, 4.268264, 4.181254], [4.265122, 3.995236, 3.606747], [5.129929, -0.049131, 5.841001], [3.133571, 2.705369, 5.841001], [0.0, 0.0, 0.0], [2.7545, 2.7545, 0.0], [0.0, 0.0, 3.894], [2.7545, 2.7545, 3.894], [2.785178, -0.117727, 1.947], [-0.030678, 2.636773, 1.947], [2.723822, 0.117727, 5.841001], [0.030678, 2.872227, 5.841001]]}}, {"material": "SrHf₀.₅Ti₀.₅O₃", "is_an_ordered_model_of_an_alloy": true, "strains_along_the_cell_vectors_in_the_plane_percent": [-2.53, -2.53], "principal_strains_in_the_plane_percent": [-2.53, -2.53], "strain_along_the_growth_percent": 2.43, "mean_bonds_A": {"Hf–O": 2.058, "Ti–O": 1.954}, "mean_B_O_B_angles_degrees": {"in the plane": 157.6, "across the plane": 180.0}, "electronic_permittivity_r2scan": 4.76, "share_of_exact_exchange": 0.21, "orbitals_of_the_edges_r2scan": {"valence": {"O 2p": 0.993}, "conduction": {"O 2p": 0.044, "Hf 5d": 0.229, "Ti 3d": 0.727}}, "gap_eV": {"r²SCAN": 3.347, "HSE06": 4.483, "dielectric-dependent hybrid": 4.856, "that hybrid with spin–orbit coupling": 4.817}, "structure_before_relaxing_A": {"symbols": ["O", "O", "O", "O", "O", "O", "O", "O", "O", "O", "O", "O", "Hf", "Ti", "Ti", "Hf", "Sr", "Sr", "Sr", "Sr"], "cell": [[5.509, 0.0, 0.0], [0.0, 5.509, 0.0], [0.0, 0.0, 8.116849]], "positions": [[1.239525, 1.514975, -0.202925], [3.994025, 1.239525, 0.202925], [1.514975, 4.269475, -0.202925], [4.269475, 3.994025, 0.202925], [0.275445, 0.0, 2.029212], [2.479055, 2.7545, 2.029212], [1.514975, 1.239525, 4.261349], [4.269475, 1.514975, 3.8555], [1.239525, 3.994025, 4.261349], [3.994025, 4.269475, 3.8555], [-0.275445, 0.0, 6.087636], [3.029945, 2.7545, 6.087636], [0.0, 0.0, 0.0], [2.7545, 2.7545, 0.0], [0.0, 0.0, 4.058424], [2.7545, 2.7545, 4.058424], [2.7545, 0.0, 2.029212], [0.0, 2.7545, 2.029212], [2.7545, 0.0, 6.087636], [0.0, 2.7545, 6.087636]]}, "structure_after_relaxing_A": {"symbols": ["O", "O", "O", "O", "O", "O", "O", "O", "O", "O", "O", "O", "Hf", "Ti", "Ti", "Hf", "Sr", "Sr", "Sr", "Sr"], "cell": [[5.509, 0.0, 0.0], [0.0, 5.509, 0.0], [6e-05, -0.000183, 8.187358]], "positions": [[1.146176, 1.689854, 8.186958], [3.818962, 1.146122, 0.000176], [1.690099, 4.362696, 8.187182], [4.362885, 3.818964, 0.0004], [0.000438, 0.000166, 2.088498], [2.754093, 2.754243, 2.005181], [1.608415, 1.064372, 4.094079], [4.444569, 1.608287, 4.093503], [1.064492, 3.90053, 4.093855], [3.900645, 4.444445, 4.093279], [5.508623, -0.000348, 6.09886], [2.754968, 2.754574, 6.182177], [0.0, 0.0, -0.0], [2.7545, 2.7545, -0.0], [3e-05, -9.1e-05, 4.093679], [2.75453, 2.754409, 4.093679], [2.754393, -7.3e-05, 2.046831], [0.000137, 2.754481, 2.046848], [2.754667, -0.00011, 6.140527], [-7.6e-05, 2.754336, 6.14051]]}}], "superlattice": {"thicknesses_A": {"LaGaO₃": 21.4, "SrHf₀.₅Ti₀.₅O₃": 26.6}, "atoms_held": [1, 3, 6, 8, 11, 14, 17, 20, 23, 26, 29, 31, 34, 36, 39, 42, 45, 48, 51, 53, 56, 59, 63, 66, 70, 73, 76, 79, 82, 85, 89, 92, 95, 98, 102, 105, 108, 111, 115, 118], "structure_before_relaxing_A": {"symbols": ["O", "O", "O", "O", "O", "O", "O", "O", "O", "O", "O", "O", "O", "O", "O", "O", "O", "O", "O", "O", "O", "O", "O", "O", "O", "O", "O", "O", "O", "O", "O", "O", "O", "Ga", "Ga", "Ga", "Ga", "Ga", "Ga", "Ga", "Ga", "Ga", "Ga", "Ga", "La", "La", "La", "La", "La", "La", "La", "La", "La", "La", "La", "O", "O", "O", "O", "O", "O", "O", "O", "O", "O", "O", "O", "O", "O", "O", "O", "O", "O", "O", "O", "O", "O", "O", "O", "O", "O", "O", "O", "O", "O", "O", "O", "O", "O", "O", "O", "O", "O", "O", "Hf", "Hf", "Hf", "Ti", "Ti", "Ti", "Ti", "Ti", "Ti", "Ti", "Hf", "Hf", "Hf", "Sr", "Sr", "Sr", "Sr", "Sr", "Sr", "Sr", "Sr", "Sr", "Sr", "Sr", "Sr", "Sr"], "cell": [[5.509, 0.0, 0.0], [0.0, 5.509, 0.0], [0.000195, -0.000595, 48.025916]], "positions": [[1.244073, 1.513169, 47.738662], [1.243878, 1.513764, 7.500747], [1.243878, 1.513764, 15.288748], [3.998378, 1.240736, 8.075255], [3.998378, 1.240736, 15.863256], [1.510817, 4.267669, 47.738662], [1.510622, 4.268264, 7.500747], [1.510622, 4.268264, 15.288748], [4.265122, 3.995236, 8.075255], [4.265122, 3.995236, 15.863256], [0.379071, 0.049131, 1.947], [0.379071, 0.049131, 9.735001], [0.379071, 0.049131, 17.523002], [2.375429, 2.803631, 1.947], [2.375429, 2.803631, 9.735001], [2.375429, 2.803631, 17.523002], [1.243878, 1.513764, 4.181254], [1.243878, 1.513764, 11.969255], [1.243878, 1.513764, 19.757256], [3.998378, 1.240736, 3.606747], [3.998378, 1.240736, 11.394748], [3.998378, 1.240736, 19.182749], [1.510622, 4.268264, 4.181254], [1.510622, 4.268264, 11.969255], [1.510622, 4.268264, 19.757256], [4.265122, 3.995236, 3.606747], [4.265122, 3.995236, 11.394748], [4.265122, 3.995236, 19.182749], [5.129929, 5.459869, 5.841001], [5.129929, 5.459869, 13.629002], [3.133571, 2.705369, 5.841001], [3.133571, 2.705369, 13.629002], [3.133571, 2.705369, 21.417003], [0.0, 0.0, 0.0], [5.509, 0.0, 7.788001], [5.509, 0.0, 15.576002], [2.7545, 2.7545, 7.788001], [2.7545, 2.7545, 15.576002], [5.509, 0.0, 3.894], [5.509, 0.0, 11.682001], [5.509, 0.0, 19.470002], [2.7545, 2.7545, 3.894], [2.7545, 2.7545, 11.682001], [2.7545, 2.7545, 19.470002], [2.785178, 5.391273, 1.947], [2.785178, 5.391273, 9.735001], [2.785178, 5.391273, 17.523002], [5.478322, 2.636773, 1.947], [5.478322, 2.636773, 9.735001], [5.478322, 2.636773, 17.523002], [2.723822, 0.117727, 5.841001], [2.723822, 0.117727, 13.629002], [0.030678, 2.872227, 5.841001], [0.030678, 2.872227, 13.629002], [0.030678, 2.872227, 21.417003], [1.146131, 1.689991, 23.463442], [1.146191, 1.689808, 31.6508], [1.146251, 1.689625, 39.838158], [3.818977, 1.146076, 23.464018], [3.819037, 1.145893, 31.651376], [3.819097, 1.14571, 39.838734], [3.818962, 1.146122, 0.000176], [1.690054, 4.362833, 23.463666], [1.690114, 4.36265, 31.651024], [1.690174, 4.362467, 39.838382], [4.3629, 3.818918, 23.464242], [4.36296, 3.818735, 31.6516], [4.36302, 3.818552, 39.838958], [4.362885, 3.818964, 0.0004], [0.000453, 0.00012, 25.55234], [0.000513, -6.3e-05, 33.739698], [0.000573, -0.000246, 41.927056], [2.754108, 2.754197, 25.469023], [2.754168, 2.754014, 33.656381], [2.754228, 2.753831, 41.843739], [1.60843, 1.064326, 27.557921], [1.60849, 1.064143, 35.745279], [1.60855, 1.06396, 43.932637], [4.444584, 1.608241, 27.557345], [4.444644, 1.608058, 35.744703], [4.444704, 1.607875, 43.932061], [1.064507, 3.900484, 27.557697], [1.064567, 3.900301, 35.745055], [1.064627, 3.900118, 43.932413], [3.90066, 4.444399, 27.557121], [3.90072, 4.444216, 35.744479], [3.90078, 4.444033, 43.931837], [5.508578, -0.000211, 21.375344], [5.508638, 5.508606, 29.562702], [5.508698, 5.508423, 37.75006], [5.508758, 5.50824, 45.937418], [2.754983, 2.754528, 29.646019], [2.755043, 2.754345, 37.833377], [2.755103, 2.754162, 46.020735], [5.509015, -4.6e-05, 23.463842], [5.509075, -0.000229, 31.6512], [5.509135, -0.000412, 39.838558], [2.754515, 2.754454, 23.463842], [2.754575, 2.754271, 31.6512], [2.754635, 2.754088, 39.838558], [2.7545, 2.7545, 0.0], [5.509045, -0.000137, 27.557521], [5.509105, -0.00032, 35.744879], [5.509165, -0.000503, 43.932237], [2.754545, 2.754363, 27.557521], [2.754605, 2.75418, 35.744879], [2.754665, 2.753997, 43.932237], [2.754408, -0.000119, 25.510673], [2.754468, -0.000302, 33.698031], [2.754528, -0.000485, 41.885389], [0.000152, 2.754435, 25.51069], [0.000212, 2.754252, 33.698048], [0.000272, 2.754069, 41.885406], [2.754622, 2.7e-05, 21.417011], [2.754682, -0.000156, 29.604369], [2.754742, -0.000339, 37.791727], [2.754802, -0.000522, 45.979085], [5.508939, 2.75429, 29.604352], [5.508999, 2.754107, 37.79171], [5.509059, 2.753924, 45.979068]]}, "structure_after_relaxing_A": {"symbols": ["O", "O", "O", "O", "O", "O", "O", "O", "O", "O", "O", "O", "O", "O", "O", "O", "O", "O", "O", "O", "O", "O", "O", "O", "O", "O", "O", "O", "O", "O", "O", "O", "O", "Ga", "Ga", "Ga", "Ga", "Ga", "Ga", "Ga", "Ga", "Ga", "Ga", "Ga", "La", "La", "La", "La", "La", "La", "La", "La", "La", "La", "La", "O", "O", "O", "O", "O", "O", "O", "O", "O", "O", "O", "O", "O", "O", "O", "O", "O", "O", "O", "O", "O", "O", "O", "O", "O", "O", "O", "O", "O", "O", "O", "O", "O", "O", "O", "O", "O", "O", "O", "Hf", "Hf", "Hf", "Ti", "Ti", "Ti", "Ti", "Ti", "Ti", "Ti", "Hf", "Hf", "Hf", "Sr", "Sr", "Sr", "Sr", "Sr", "Sr", "Sr", "Sr", "Sr", "Sr", "Sr", "Sr", "Sr"], "cell": [[5.509, 0.0, 0.0], [0.0, 5.509, 0.0], [0.000195, -0.000595, 48.025916]], "positions": [[1.336818, 1.416035, 47.858066], [1.243878, 1.513764, 7.500747], [1.211288, 1.546526, 15.31435], [3.998378, 1.240736, 8.075255], [3.964783, 1.214369, 15.847897], [1.455523, 4.156961, 47.860574], [1.510622, 4.268264, 7.500747], [1.536088, 4.301107, 15.310518], [4.265122, 3.995236, 8.075255], [4.291326, 3.97279, 15.834295], [0.336986, 0.027825, 1.925971], [0.379071, 0.049131, 9.735001], [0.322634, -0.005747, 17.512706], [2.438191, 2.769891, 1.924567], [2.375429, 2.803631, 9.735001], [2.426194, 2.771489, 17.506744], [1.214556, 1.542544, 4.141814], [1.243878, 1.513764, 11.969255], [1.485927, 1.245193, 19.631077], [3.966012, 1.205448, 3.595327], [3.998378, 1.240736, 11.394748], [4.264059, 1.505842, 19.287082], [1.544727, 4.294303, 4.137886], [1.510622, 4.268264, 11.969255], [1.200465, 3.938731, 19.658296], [4.295726, 3.955814, 3.592995], [4.265122, 3.995236, 11.394748], [4.00002, 4.228242, 19.260337], [5.137564, 5.452016, 5.826617], [5.129929, 5.459869, 13.629002], [3.128487, 2.700131, 5.832141], [3.133571, 2.705369, 13.629002], [2.971873, 2.729567, 21.482476], [0.00628, -0.039195, -0.076151], [5.509, 0.0, 7.788001], [5.494701, 0.011446, 15.57498], [2.7545, 2.7545, 7.788001], [2.765209, 2.769343, 15.575701], [5.500348, -0.002888, 3.868559], [5.509, -0.0, 11.682001], [5.518606, -0.026251, 19.460791], [2.764188, 2.752483, 3.884126], [2.7545, 2.7545, 11.682001], [2.728468, 2.728397, 19.463792], [2.763411, 5.405688, 1.904041], [2.785178, 5.391273, 9.735001], [2.754763, 5.48069, 17.543551], [5.489949, 2.644959, 1.906814], [5.478322, 2.636773, 9.735001], [5.509906, 2.726155, 17.525375], [2.721852, 0.123791, 5.830397], [2.723822, 0.117727, 13.629002], [0.033318, 2.879504, 5.830659], [0.030678, 2.872227, 13.629002], [-0.025126, 2.696695, 21.306116], [1.116575, 1.684256, 23.303282], [1.146191, 1.689808, 31.6508], [1.141543, 1.695143, 39.828225], [3.795017, 1.092017, 23.556311], [3.819037, 1.145893, 31.651376], [3.818855, 1.148476, 39.861452], [4.070361, 1.298703, 0.202869], [1.694809, 4.330274, 23.391378], [1.690114, 4.36265, 31.651024], [1.695854, 4.365124, 39.828511], [4.414515, 3.742236, 23.506123], [4.36296, 3.818735, 31.6516], [4.358395, 3.818444, 39.86201], [4.192179, 4.032239, 0.20832], [0.070247, -0.011065, 25.551575], [0.000513, -6.3e-05, 33.739698], [0.061619, -0.015508, 41.944872], [2.682806, 2.733749, 25.460966], [2.754168, 2.754014, 33.656381], [2.700017, 2.742653, 41.861328], [1.614348, 1.03951, 27.582365], [1.60849, 1.064143, 35.745279], [1.60229, 1.069088, 44.045695], [4.441978, 1.579879, 27.535499], [4.444644, 1.608058, 35.744703], [4.4546, 1.610269, 43.894359], [1.065192, 3.877442, 27.576966], [1.064567, 3.900301, 35.745055], [1.081298, 3.901954, 44.046143], [3.912339, 4.414708, 27.531718], [3.90072, 4.444216, 35.744479], [3.893708, 4.440775, 43.890068], [5.31937, -0.019453, 21.427369], [5.495526, 5.499089, 29.561004], [5.508698, 5.508423, 37.75006], [5.344784, 5.495921, 45.97485], [2.767079, 2.748892, 29.642564], [2.755043, 2.754345, 37.833377], [2.935901, 2.736909, 46.037345], [5.50209, -0.036135, 23.470922], [5.509075, -0.000229, 31.6512], [5.510162, -0.000494, 39.865415], [2.780104, 2.71875, 23.424602], [2.754575, 2.754271, 31.6512], [2.746424, 2.754618, 39.833494], [2.711449, 2.716738, -0.078642], [5.519729, -0.022707, 27.565046], [5.509105, -0.00032, 35.744879], [5.486929, -0.00916, 44.020435], [2.755139, 2.730806, 27.549824], [2.754605, 2.75418, 35.744879], [2.761925, 2.741734, 43.9249], [2.747135, -0.044574, 25.528052], [2.754468, -0.000302, 33.698031], [2.741209, 0.005905, 41.903223], [0.0189, 2.710465, 25.514239], [0.000212, 2.754252, 33.698048], [0.006115, 2.76569, 41.904262], [2.751438, -0.045229, 21.346418], [2.76387, -0.019259, 29.607107], [2.754742, -0.000339, 37.791727], [2.743306, -0.034814, 46.024779], [5.505212, 2.74035, 29.605737], [5.508999, 2.754107, 37.79171], [5.50894, 2.722382, 46.029284]]}}, "run_times": ["r²SCAN relaxation of a strained layer in the DFT code, 2 runs (20 atoms): 37 s each on 16 vCPUs (AMD EPYC).", "r²SCAN bands and permittivity of a strained layer in the DFT code (20 atoms): 237 s on 16 vCPUs (AMD EPYC).", "r²SCAN, HSE06, dielectric-dependent hybrid and spin–orbit levels of a strained layer in the DFT code, 2 runs (20 atoms): 123 to 293 s each on 16 vCPUs (AMD EPYC, Intel Xeon).", "r²SCAN relaxation of a strained layer in the DFT code, 2 runs (20 atoms): 53 to 56 s each on 16 vCPUs (Intel Xeon).", "r²SCAN bands and permittivity of a strained layer in the DFT code (20 atoms): 219 s on 16 vCPUs (Intel Xeon).", "r²SCAN relaxation of the superlattice (120 atoms): 291 s on 16 vCPUs (Intel Xeon)."]}